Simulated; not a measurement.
{"formula": "C40H20F8N4O8", "space_group": "P-1", "property": "Bader charges", "method": {"name": "r²SCAN+rVV10, with Bader's analysis of the density", "program": "our DFT code", "known_error": "In our tests on over 100 crystals, our DFT code's and VASP's mean charges of an element differed by 0.01 e in the median, and by about 0.3 e at most, in perchlorates, where our DFT code's match a calculation with all the electrons."}, "notes": ["Sites are numbered by element in the order of the structure's list, and are given only where an element's atoms differ by 0.05 e or more.", "A Bader charge is not an oxidation state: in a salt it's usually smaller, and in an alloy it also counts how the atoms share the space.", "Our own script averages the atoms' charges, and gives any maximum of the density on a bond between two like atoms of a non-metal or metalloid to those atoms.", "The remaining notes are on the crystal's structure and ground state.", "In a crystal of molecules, the gap in r²SCAN+rVV10 was typically 35 to 45% narrower than by G₀W₀ in our tests."], "values": {"mean_charges_e": {"C": 0.41, "H": 0.21, "O": -1.24, "N": -1.33, "F": -0.68}, "charges_of_unlike_sites_e": {"C1": 0.04, "C2": -0.01, "C3": -0.04, "C4": 0.47, "C5": 0.03, "C6": 0.58, "C7": -0.01, "C8": 0.52, "C9": -0.04, "C10": -0.02, "C11": -0.03, "C12": 0.62, "C13": 0.6, "C14": 0.59, "C15": 0.58, "C16": 0.61, "C17": 1.79, "C18": 1.8, "C19": 0.06, "C20": 0.06, "H1": 0.12, "H2": 0.12, "H3": 0.16, "H4": 0.09, "H5": 0.12, "H6": 0.14, "H7": 0.54, "H8": 0.08, "H9": 0.08, "H10": 0.66, "N1": -1.36, "N2": -1.29}, "mean_basin_volumes_Å3": {"C": 9.2, "H": 5.1, "O": 16.8, "N": 14.1, "F": 15.3}}, "structure": {"cell": {"a": 7.783, "b": 7.732, "c": 13.336, "alpha": 96.91, "beta": 97.26, "gamma": 90.23}, "sites": [["C", "2i", 0.0283, 0.1127, 0.1389], ["C", "2i", 0.0222, 0.732, 0.3074], ["C", "2i", 0.0262, 0.1112, 0.6388], ["C", "2i", 0.0551, 0.5663, 0.7654], ["C", "2i", 0.1118, 0.4102, 0.2054], ["C", "2i", 0.1048, 0.4031, 0.7163], ["C", "2i", 0.1497, 0.2466, 0.1556], ["C", "2i", 0.132, 0.8591, 0.8274], ["C", "2i", 0.1915, 0.7059, 0.2785], ["C", "2i", 0.1922, 0.0976, 0.614], ["C", "2i", 0.2348, 0.5509, 0.2293], ["C", "2i", 0.3098, 0.2378, 0.6454], ["C", "2i", 0.3333, 0.5592, 0.9973], ["C", "2i", 0.3362, 0.4379, 0.4624], ["C", "2i", 0.3599, 0.5856, 0.5326], ["C", "2i", 0.3635, 0.3882, 0.96], ["C", "2i", 0.4328, 0.8574, 0.0815], ["C", "2i", 0.4492, 0.1877, 0.3512], ["C", "2i", 0.4689, 0.6746, 0.0381], ["C", "2i", 0.4761, 0.3497, 0.4273], ["H", "2i", 0.0566, -0.0136, 0.1009], ["H", "2i", 0.0689, 0.9943, 0.3823], ["H", "2i", 0.2318, 0.9589, 0.8356], ["H", "2i", 0.2345, -0.0188, 0.5712], ["H", "2i", 0.2763, 0.2248, 0.1315], ["H", "2i", 0.2839, 0.8138, 0.2977], ["H", "2i", 0.2878, 0.6892, 0.7554], ["H", "2i", 0.3652, 0.5298, 0.2101], ["H", "2i", 0.4424, 0.2254, 0.6287], ["H", "2i", 0.5028, 1.0257, 0.2079], ["O", "2i", 0.331, 0.9485, 0.0359], ["O", "2i", 0.3632, 0.0666, 0.3724], ["O", "2i", 0.4791, 0.1017, 0.8289], ["O", "2i", 0.4807, 0.8083, 0.7306], ["N", "2i", 0.1689, 0.7031, 0.7823], ["N", "2i", 0.2689, 0.3871, 0.6949], ["F", "2i", 0.1694, 0.6089, 0.9976], ["F", "2i", 0.174, 0.381, 0.4291], ["F", "2i", 0.2189, 0.6665, 0.5617], ["F", "2i", 0.2267, 0.2838, 0.9249]], "relaxed_in": "r²SCAN+rVV10", "starting_structure": "a measured one from the Crystallography Open Database"}, "ground_state": {"method": "r²SCAN+rVV10", "program": "our DFT code", "energy_above_hull_meV_per_atom": 297, "magnetic_order": "none"}, "notes_on_the_results": {"notes": ["The remaining notes are on the crystal's structure and ground state.", "Its volume ends 6% smaller than in the measured structure from which it began. The calculation leaves out thermal and zero-point expansion."]}, "run_times": {"this_property": ["Our DFT code, r²SCAN+rVV10 single point with Bader charges (80 atoms, 60 k-points): 1.8 min on 16 vCPUs (Intel Xeon)."]}}